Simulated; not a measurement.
{"formula": "MgGeO3", "space_group": "R-3", "property": "point defect", "of": {"defect": "O vacancy"}, "method": {"name": "HSE06 supercell at one k-point, with the atoms held where r²SCAN left them after a search in PBEsol, and corrected for its size", "program": "VASP 6.6.1, with our DFT code for the band gap and the permittivities, and pydefect 0.10.1 for the correction", "known_error": "Seven anion vacancies' levels were 0.5 eV from measured ones on average."}, "notes": ["Charges from +2 to −2 were calculated, in a supercell of 80 atoms whose images lie 9.9 Å apart. There, at one mean-value k-point, away from Γ, VASP relaxed eleven defect structures with PBEsol, and then, with r²SCAN, the best at each charge that the defect held. A relaxation stops, often at its first step in the second functional, once it is predicted to gain under 4 meV more in the first or 8 meV in the second, and that gain is counted. One that runs out of steps may have up to 50 meV left. The size correction (after Kumagai and Oba) uses a static permittivity of 10.2.", "The remaining notes are on the crystal's structure and ground state.", "The measured crystal that matches it was made under high pressure, and may be only metastable at normal pressure.", "A real form can lie above another if it is made at high pressure or temperature. DFT can also misrank two forms, as r²SCAN puts rutile above anatase, and hcp Co above bcc.", "The gap in r²SCAN is typically 20 to 30% too narrow, by our tests."], "caution": "Some of these results are doubtful; see the notes after them.", "values": {"host_band_gap_eV": 5.94, "stable_charges": [2, 1, 0, -1, -2], "transition_levels": [{"charges": "+2/+1", "above_valence_band_eV": 3.24, "below_conduction_band_eV": 2.69}, {"charges": "+1/0", "above_valence_band_eV": 3.28, "below_conduction_band_eV": 2.66}, {"charges": "0/-1", "above_valence_band_eV": 5.74, "below_conduction_band_eV": 0.19}, {"charges": "-1/-2", "above_valence_band_eV": 5.87, "below_conduction_band_eV": 0.06}]}, "structure": {"cell": {"a": 4.943, "c": 13.749}, "sites": [["Mg", "6c", 0, 0, 0.1415], ["Ge", "6c", 0, 0, 0.3463], ["O", "18f", 0.0175, 0.3759, 0.9227]], "relaxed_in": "r²SCAN", "starting_structure": "a measured one from the Crystallography Open Database"}, "ground_state": {"method": "r²SCAN", "program": "our DFT code", "energy_above_hull_meV_per_atom": 9, "magnetic_order": "none"}, "notes_on_the_results": {"notes": ["VASP then ran HSE06 on five of the defect's structures and on the perfect cell, with the atoms held. Those are the states that were stable in r²SCAN or might become so, and the hybrid hasn't tested any other charge. The valence-band top is the perfect cell's highest level, moved by r²SCAN's step from its k-point to the true top, and the gap of 5.9 eV is HSE06's by our DFT code.", "As the Fermi level rises through the gap, the defect's charge goes from +2 to +1, then 0, then −1, then −2. (+2/+1) lies 3.24 eV above the valence-band top and 2.69 eV below the conduction-band bottom. (+1/0) lies 3.28 eV above the valence-band top and 2.66 eV below the conduction-band bottom. (0/−1) lies 5.74 eV above the valence-band top and 0.19 eV below the conduction-band bottom. (−1/−2) lies 5.87 eV above the valence-band top and 0.06 eV below the conduction-band bottom.", "Counting from the valence-band top, the study from r²SCAN's energies, in the same gap, has (+2/+1) at 3.14 eV; (+1/0) at 3.29 eV; (0/−1) at 5.71 eV.", "At a charge of +2, its 2 nearest Ge (at first 1.86 to 1.95 Å away) move about 0.25 Å outwards, and its 2 nearest Mg (at first 2.02 to 2.18 Å away) move about 0.2 Å outwards. At a charge of +1, with one unpaired electron and 50% of the atoms' spin on one Ge and one O, its 2 nearest Ge (at first 1.86 to 1.95 Å away) move about 0.1 Å outwards, and its 2 nearest Mg (at first 2.02 to 2.18 Å away) move about 0.15 Å outwards. At a charge of 0, its 2 nearest Ge (at first 1.86 to 1.95 Å away) move by up to 0.3 Å inwards, and its 2 nearest Mg (at first 2.02 to 2.18 Å away) move about 0.1 Å outwards. At a charge of −1, with one unpaired electron and 49% of the atoms' spin on two Ge, its 2 nearest Ge (at first 1.86 to 1.95 Å away) move by up to 0.2 Å inwards, and its 2 nearest Mg (at first 2.02 to 2.18 Å away) move about 0.05 Å outwards. At a charge of −2, its 2 nearest Ge (at first 1.86 to 1.95 Å away) move about 0.15 Å inwards, and its 2 nearest Mg (at first 2.02 to 2.18 Å away) move by under 0.05 Å on average.", "That near the conduction-band bottom, and at so high a charge, (−1/−2) may not lie in the gap at all, given the error of the correction for the cell's size.", "The charges +1 and −1 are stable by 0.06 eV at most, which is within this method's error, so they may not all be stable. HSE06 often makes so wide a gap too narrow, by a few tenths of an eV or, in the widest, by over 2 eV, so levels may lie further from one edge or both than is given, and one just inside the true gap may be missed.", "The remaining notes are on the crystal's structure and ground state.", "The crystal lies 9 meV per atom above another structure of this formula, a measured one (COD 9000963) in space group C2/c."]}, "run_times": {"this_property": ["Our DFT code, r²SCAN single point (10 atoms, 100 k-points): 6 s on 4 vCPUs (AMD EPYC).", "Our DFT code, HSE06 single point with band energies (10 atoms, 4×4×4 k-mesh, bands at 2 k-points): 13 s on 16 vCPUs (AMD EPYC).", "Our DFT code, r²SCAN single point with band energies (10 atoms, 6×6×6 k-mesh, bands at 4 k-points): 7 s on 4 vCPUs (AMD EPYC).", "Our DFT code, r²SCAN DFPT Γ-point phonons, permittivity and Born charges with their ground state (10 atoms, 100 k-points, further k-points of its own for the field's response): 8 s on 16 vCPUs (AMD EPYC).", "pydefect, finite-size charge corrections, 17 runs: 2 to 3 s each on 4 vCPUs, summing to 37 s.", "Its runs, timed or not, include those on the perfect crystal, and the semilocal search for the defect's structures."]}}